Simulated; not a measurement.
{"formula": "Pd8Sb", "space_group": "I4/mmm", "property": "Mössbauer parameters", "of": {"nucleus": "121Sb"}, "method": {"name": "r²SCAN", "program": "dft", "known_error": "In our tests its isomer shifts missed 16 measured ones by 0.5 mm/s on average, and its quadrupole couplings missed 83 measured ones of various elements, three of them Sb's, by 10% in the median."}, "notes": ["The parameters are for atoms at rest. Velocities are for the γ ray of 37.13 keV. The coupling is eQVzz, for the ground level's tabulated quadrupole moment Q of −543 mb (Stone, IAEA, INDC(NDS)-0833, 2021).", "The isomer shift is against InSb, from the density at the nucleus by a straight line that is fitted to the measured shifts of 16 sites. In our tests that line put InSb itself at +0.47 mm/s, and not at zero. How well it ranks similar crystals hasn't been tested.", "Spin–orbit coupling is left out, which can move the gradients at and beside Sb. In our tests it moved some heavy elements' by next to nothing, and Bi's in Bi₂Se₃ by over half."], "values": {"sites": {"Sb": {"isomer_shift_mm_per_s": 1.58, "quadrupole_coupling_mm_per_s": -1.03, "Vzz_1e21_V_per_m2": 2.36, "asymmetry": 0, "Vzz_axis": "along c"}}}, "structure": {"cell": {"a": 8.316, "c": 4.012}, "sites": [["Pd", "8h", 0.333, 0.333, 0], ["Pd", "8i", 0.3338, 0, 0], ["Sb", "2a", 0, 0, 0]], "relaxed_in": "r²SCAN", "starting_structure": "a calculated one from the Alexandria database"}, "ground_state": {"method": "r²SCAN", "program": "dft", "energy_above_hull_meV_per_atom": 1, "magnetic_order": "none"}, "notes_on_the_results": {"notes": ["By Löwdin's projections, Sb's valence shell holds 1.54 s and 3.08 p electrons, of which the p orbital along the axis of Vzz holds 1.01 electrons, and the two across it 1.03 each on average. These counts move charge from anions to cations, so they compare only between sites with like neighbours, and to about 0.03 electron. In our tests an imbalance of under 0.2 electron followed the gradient poorly. In a few test crystals an s electron was worth about −19 mm/s of shift, and a p electron +1."]}, "run_times": {"this_property": ["r²SCAN single point with electric field gradients (9 atoms, 2,880 k-points): 18 s on 16 vCPUs (AMD EPYC).", "r²SCAN single point with electric field gradients (9 atoms, 1,440 k-points): 35 s on 4 vCPUs (AMD EPYC).", "r²SCAN single point (9 atoms, 648 k-points): 30 s on 4 vCPUs (AMD EPYC).", "Together these used 9.1 vCPU-minutes."]}}